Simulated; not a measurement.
{"formula": "FeTi2(PO4)3", "space_group": "R-3c", "property": "relaxed structure and formation energy", "method": {"name": "r²SCAN+U (U = 2.5 eV on Fe and 1.4 eV on Ti)", "program": "dft", "known_error": "On oxides and halides with a U in our tests, it missed measured formation enthalpies by 0.03 eV per atom and volumes by 1% on average. Its competing phases and elements may have used any of our builds. Put on one zero, their energies agreed within 0.13 meV per atom in nine of ten, but about one magnetic run in fifty ended in another state."}, "notes": ["A learned potential took the relaxation's first steps, and DFT finished it. No distortion of lower symmetry was looked for, except any that an order of spins or orbitals brings, so the crystal may be unstable against one.", "The hull is built from a list of measured and predicted phases of these elements, in the same method. Most of those were relaxed by a learned potential and then loosely by DFT, which in a few left the potential's cell as it was.", "The energies of the metals with a U, and of O₂, F₂ and Cl₂, each have a shift that is fitted to measured formation enthalpies.", "A label such as O1 counts that element's sites, in the structure's order.", "Through its 6 O, Fe shares faces with 2 Ti, and corners with 6 P. Through its 6 O, Ti shares a face with 1 Fe, and corners with 6 P. Through its 4 O, P shares corners with 2 Fe and 4 Ti.", "The formation energy is relative to Fe's fitted energy, Ti's fitted energy, black P (measured enthalpies usually start from red P or else from white P, which lies higher) and O₂'s fitted energy.", "Our list of phases has no other structure of this formula, so none was compared.", "The relaxed crystal is itself among the listed phases, one from the Materials Project.", "In our tests on oxides, the gap in r²SCAN with a U missed measured ones by 0.5 eV on average, and was about as often too wide as too narrow.", "r²SCAN+U can choose the wrong magnetic order, or give one to a crystal that really has none."], "caution": "Some of these results are doubtful; see the notes after them.", "values": {"formation_energy_eV_per_atom": -2.68, "energy_above_hull_meV_per_atom": 12, "band_gap_eV": 0.27, "gap_is_direct": false, "least_direct_gap_eV": 0.3, "density_g_per_cm3": 3.28, "volume_Å3_per_atom": 12.29, "magnetic_order": "ferromagnetic", "kind_of_order_is_decided_in_this_method": false, "net_moment_μB_per_formula_unit": 5.0, "dimensions_of_bonding": 3, "is_polar": false, "nearest_neighbours_Å": {"P–O": 1.52, "Ti–O": 1.92, "Fe–O": 2.18}, "neighbours": {"Fe": "6 O at 2.18 Å", "Ti": "6 O (3 at 1.92 and 3 at 2.06 Å) [TiO₆ octahedron, angles 80 to 98°]", "P": "4 O (2 at 1.52 and 2 at 1.54 Å)", "O1": "1 P at 1.52 Å and 1 Ti at 1.92 Å (P–O–Ti 154°)", "O2": "1 P at 1.54 Å, 1 Ti at 2.06 Å and 1 Fe at 2.18 Å"}, "shortest_distances_of_other_pairs_Å": {"Fe–Ti": 2.95}, "lowest_mixture_of_other_formulas": [{"formula": "FeTi4(PO4)6", "space_group": "R-3", "share_of_atoms": 0.486, "formation_energy_eV_per_atom": -2.76, "structure_is_from": "the Materials Project"}, {"formula": "TiPO4", "space_group": "Cmcm", "share_of_atoms": 0.333, "formation_energy_eV_per_atom": -2.883, "structure_is_from": "the Materials Project"}, {"formula": "Fe3(PO4)2", "space_group": "P2_1/c", "share_of_atoms": 0.181, "formation_energy_eV_per_atom": -2.156, "structure_is_from": "the Materials Project"}], "energy_above_that_mixture_meV_per_atom": 12}, "structure": {"cell": {"a": 8.633, "c": 20.573}, "sites": [["Fe", "6b", 0, 0, 0], ["Ti", "12c", 0, 0, 0.1433], ["P", "18e", 0.2938, 0, 0.25], ["O", "36f", 0.0071, 0.1965, 0.3107], ["O", "36f", 0.0184, 0.1852, 0.9241]], "relaxed_in": "r²SCAN+U (U = 2.5 eV on Fe and 1.4 eV on Ti)", "before_relaxation": {"source": "a calculated one from the Materials Project", "space_group": "R-3c", "cell": {"a": 8.715, "c": 20.771}, "sites": [["Fe", "6b", 0, 0, 0], ["Ti", "12c", 0, 0, 0.1433], ["P", "18e", 0.2925, 0, 0.25], ["O", "36f", 0.0053, 0.1949, 0.3108], ["O", "36f", 0.0193, 0.1862, 0.9238]]}}, "notes_on_the_results": {"notes": ["The magnetic order is undecided, since the lowest states are too close to rank with confidence.", "Occupations of the d shells' natural orbitals, out of 1 for each spin, with U = 2.5 eV on Fe and 1.4 eV on Ti: Fe, majority 1.00 × 2, 0.99 × 3 and minority 0.97, 0.08 × 2, 0.02 × 2; Ti, majority 0.58, 0.24 × 2, 0.14 × 2 and minority 0.23 × 2, 0.13 × 2, 0.09.", "The electrons with a U may settle in several states, and this is the lowest that a search found in this cell.", "The band gap is indirect, from a point near k = (0, 0, 0.57) to the zone-boundary point k = (0, 0, 1.5). At their nearest, the two edges' k-points lie 0.28 Å⁻¹ apart. Both edges of the gap belong to the majority spin. The least direct gap within one spin lies at a point near k = (0, 0, 1.07). Here k is in the reciprocal axes of the conventional cell."]}, "run_times": {"relaxation_and_ground_state": ["The learned potential PET-OMat, first guess at the structure, which DFT may not use (36 atoms): 10 s on 4 vCPUs (Intel Xeon).", "r²SCAN+U single point, 6 runs (36 atoms, spin-polarised): from 21 s (3×3×3 k-mesh) to 41 s (128 k-points) on 4 vCPUs, summing to 3.3 min.", "r²SCAN+U single point (36 atoms, 16 k-points, spin-polarised, light settings): 9 s on 16 vCPUs (AMD EPYC).", "r²SCAN+U search for the lowest filling of the orbitals, 2 runs (36 atoms, 9 k-points, spin-polarised, light settings): 75 s to 4.4 min each on 4 vCPUs.", "r²SCAN+U relaxation (36 atoms, 50 k-points, spin-polarised, 8 steps): 68 s on 4 vCPUs (AMD EPYC 9R45).", "r²SCAN+U single point (36 atoms, 50 k-points, light settings): 17 s on 4 vCPUs (AMD EPYC).", "r²SCAN+U single point, 14 runs (spin-polarised): from 11 s (36 atoms, 50 k-points, light settings) to 1.8 min (144 atoms, 16 k-points, light settings) on 16 vCPUs (AMD EPYC), summing to 10 min.", "r²SCAN+U single point with band energies (36 atoms, 108 k-points, bands at 60 k-points, spin-polarised): 42 s on 16 vCPUs (AMD EPYC).", "r²SCAN+U single point with band energies, 2 runs (36 atoms, 108 k-points, spin-polarised): 66 s (bands at 34 k-points) and 70 s (bands at 11 k-points) on 4 vCPUs (Intel Xeon 6975P-C).", "Together these used 3.8 vCPU-hours."]}}